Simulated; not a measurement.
{"series": "Permittivity and gap: rutile TiO₂ with 1 Ge for Ti in 8 formula units, as a (hkl) film clamped to the lattice of IrO₂", "what_changes": "the film's plane", "about": "These values are gathered from the members' own records, and the series may have further members that aren't given here. A pair of members is compared in the methods that have both. The methods disagree on it if two put it in opposite orders, each by more than any stated margin, and it's otherwise too close to tell if one is within that margin. Signs are counted likewise. A percentage is null where the mean size is within the margin. Agreement between methods doesn't show that they're right.", "quantities": [{"quantity": "1000 over the static permittivity normal to the film", "methods_and_checks": ["DFT in VASP at 0 K, in small ordered cells, from structures that the learned potential PET-MAD proposed. Each functional has its own relaxations. A ferroelectric cell's permittivity is that of one frozen domain. So a dopant or strain that makes it more polar can lower it here, and yet raise it at room temperature, by bringing the Curie point nearer. No such permittivity has a check against measurements. Of the checks against measurements that bear on such cells, r²SCAN+rVV10 passed 1 and missed 4, as the members' records say. It missed the check of changes with doping and alloying. A doped cell is one arrangement in one shape of cell, either of which can decide the sign of a change. Undoped rutile TiO₂ is much too soft here. Its permittivity in r²SCAN+rVV10 is about 270 along a and 440 along c, against a measured 90 and 167 at room temperature, and 115 and 251 at 4 K (Samara and Peercy). So it probably turns polar too readily with strain or dopants. In PBEsol even the stress-free crystal distorts, by its vibration at (½, ½, ¼), which the real one doesn't."], "members": [{"member": "(101)", "r²SCAN+rVV10": 6.8, "PBEsol": 5.6, "LDA": 6.8}, {"member": "(110)", "note": "By formal charges, its ions' shifts give a polarisation in µC/cm² of 27.6 in r²SCAN+rVV10, 31.5 in PBEsol and 28.2 in the LDA. Its own record lists a doubt.", "r²SCAN+rVV10": 8.0, "PBEsol": 9.1, "LDA": 9.3}], "agreement": {"margin": 0.3, "all methods": {"on_each_member's_sign": {"agree": 2, "disagree": 0}, "on_each_pair's_order": {"agree": 1, "disagree": 0}}, "PBEsol against r²SCAN+rVV10": {"on_each_member's_sign": {"agree": 2, "disagree": 0}, "on_each_pair's_order": {"agree": 1, "disagree": 0}, "mean_difference": -0.05, "mean_absolute_difference_as_percent_of_the_mean_size": 15.5, "mean_absolute_difference_in_changes_between_members_as_percent_of_their_mean_size": 191.7}, "LDA against r²SCAN+rVV10": {"on_each_member's_sign": {"agree": 2, "disagree": 0}, "on_each_pair's_order": {"agree": 1, "disagree": 0}, "mean_difference": 0.65, "mean_absolute_difference_as_percent_of_the_mean_size": 8.8, "mean_absolute_difference_in_changes_between_members_as_percent_of_their_mean_size": 108.3}}}, {"quantity": "1000 over the mean static permittivity", "methods_and_checks": ["DFT in VASP at 0 K, in small ordered cells, from structures that the learned potential PET-MAD proposed. Each functional has its own relaxations. A ferroelectric cell's permittivity is that of one frozen domain. So a dopant or strain that makes it more polar can lower it here, and yet raise it at room temperature, by bringing the Curie point nearer. No such permittivity has a check against measurements. Of the checks against measurements that bear on such cells, r²SCAN+rVV10 passed 1 and missed 4, as the members' records say. It missed the check of changes with doping and alloying. A doped cell is one arrangement in one shape of cell, either of which can decide the sign of a change. Undoped rutile TiO₂ is much too soft here. Its permittivity in r²SCAN+rVV10 is about 270 along a and 440 along c, against a measured 90 and 167 at room temperature, and 115 and 251 at 4 K (Samara and Peercy). So it probably turns polar too readily with strain or dopants. In PBEsol even the stress-free crystal distorts, by its vibration at (½, ½, ¼), which the real one doesn't."], "members": [{"member": "(101)", "r²SCAN+rVV10": 7.5, "PBEsol": 6.9, "LDA": 7.3}, {"member": "(110)", "note": "By formal charges, its ions' shifts give a polarisation in µC/cm² of 27.6 in r²SCAN+rVV10, 31.5 in PBEsol and 28.2 in the LDA. Its own record lists a doubt.", "r²SCAN+rVV10": 6.9, "PBEsol": 8.2, "LDA": 7.7}], "agreement": {"margin": 0.3, "all methods": {"on_each_member's_sign": {"agree": 2, "disagree": 0}, "on_each_pair's_order": {"agree": 0, "disagree": 1}}, "PBEsol against r²SCAN+rVV10": {"on_each_member's_sign": {"agree": 2, "disagree": 0}, "on_each_pair's_order": {"agree": 0, "disagree": 1}, "mean_difference": 0.35, "mean_absolute_difference_as_percent_of_the_mean_size": 13.2, "mean_absolute_difference_in_changes_between_members_as_percent_of_their_mean_size": 316.7}, "LDA against r²SCAN+rVV10": {"on_each_member's_sign": {"agree": 2, "disagree": 0}, "on_each_pair's_order": {"agree": 0, "disagree": 1}, "mean_difference": 0.3, "mean_absolute_difference_as_percent_of_the_mean_size": 6.9, "mean_absolute_difference_in_changes_between_members_as_percent_of_their_mean_size": 166.7}}}, {"quantity": "the permittivity between fields of ±1 MV/cm normal to the film", "methods_and_checks": ["DFT in VASP at 0 K, in small ordered cells, from structures that the learned potential PET-MAD proposed. Each functional has its own relaxations. Of the checks against measurements that bear on such cells, r²SCAN+rVV10 passed none and missed 1, as the members' records say. A doped cell is one arrangement in one shape of cell, either of which can decide the sign of a change."], "members": [{"member": "(101)", "r²SCAN+rVV10": 145.0, "PBEsol": 158.0, "LDA": 164.0}, {"member": "(110)", "note": "The field switches it in r²SCAN+rVV10 and the LDA. Its own record lists a doubt.", "r²SCAN+rVV10": 220.0, "PBEsol": 113.0, "LDA": 172.0}], "agreement": {"margin": 4.3, "all methods": {"on_each_member's_sign": {"agree": 2, "disagree": 0}, "on_each_pair's_order": {"agree": 0, "disagree": 1}}, "PBEsol against r²SCAN+rVV10": {"on_each_member's_sign": {"agree": 2, "disagree": 0}, "on_each_pair's_order": {"agree": 0, "disagree": 1}, "mean_difference": -47.0, "mean_absolute_difference_as_percent_of_the_mean_size": 32.9, "mean_absolute_difference_in_changes_between_members_as_percent_of_their_mean_size": 160.0}, "LDA against r²SCAN+rVV10": {"on_each_member's_sign": {"agree": 2, "disagree": 0}, "on_each_pair's_order": {"agree": 1, "disagree": 0}, "mean_difference": -14.5, "mean_absolute_difference_as_percent_of_the_mean_size": 18.4, "mean_absolute_difference_in_changes_between_members_as_percent_of_their_mean_size": 89.3}}}, {"quantity": "the gap, in eV", "methods_and_checks": ["DFT in VASP at 0 K, in small ordered cells, from structures that the learned potential PET-MAD proposed. Each functional has its own relaxations, but for the hybrids and any G₀W₀, which are on the r²SCAN+rVV10 structures. Of the checks against measurements that bear on such cells, HSE06 passed 1 and missed none, as the members' records say. A doped cell is one arrangement in one shape of cell, either of which can decide the sign of a change."], "members": [{"member": "(101)", "r²SCAN+rVV10": 2.26, "PBEsol": 1.9, "LDA": 1.83, "HSE06": 3.49, "dielectric-dependent hybrid": 3.15}, {"member": "(110)", "note": "Its own record lists a doubt.", "r²SCAN+rVV10": 2.29, "PBEsol": 1.93, "LDA": 1.9, "HSE06": 3.54, "dielectric-dependent hybrid": 3.2}], "agreement": {"margin": 0.02, "all methods": {"on_each_member's_sign": {"agree": 2, "disagree": 0}, "on_each_pair's_order": {"agree": 1, "disagree": 0}}, "PBEsol against r²SCAN+rVV10": {"on_each_member's_sign": {"agree": 2, "disagree": 0}, "on_each_pair's_order": {"agree": 1, "disagree": 0}, "mean_difference": -0.36, "mean_absolute_difference_as_percent_of_the_mean_size": 15.8, "mean_absolute_difference_in_changes_between_members_as_percent_of_their_mean_size": 0.0}, "LDA against r²SCAN+rVV10": {"on_each_member's_sign": {"agree": 2, "disagree": 0}, "on_each_pair's_order": {"agree": 1, "disagree": 0}, "mean_difference": -0.41, "mean_absolute_difference_as_percent_of_the_mean_size": 18.0, "mean_absolute_difference_in_changes_between_members_as_percent_of_their_mean_size": 133.3}, "HSE06 against r²SCAN+rVV10": {"on_each_member's_sign": {"agree": 2, "disagree": 0}, "on_each_pair's_order": {"agree": 1, "disagree": 0}, "mean_difference": 1.24, "mean_absolute_difference_as_percent_of_the_mean_size": 54.5, "mean_absolute_difference_in_changes_between_members_as_percent_of_their_mean_size": 66.7}, "dielectric-dependent hybrid against r²SCAN+rVV10": {"on_each_member's_sign": {"agree": 2, "disagree": 0}, "on_each_pair's_order": {"agree": 1, "disagree": 0}, "mean_difference": 0.9, "mean_absolute_difference_as_percent_of_the_mean_size": 39.6, "mean_absolute_difference_in_changes_between_members_as_percent_of_their_mean_size": 66.7}}}]}